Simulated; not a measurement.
{"formula": "C7H9NO2S", "space_group": "P1", "property": "effective masses", "method": {"name": "r²SCAN+rVV10 without spin–orbit coupling or phonons, as the bare bands' conductivity masses, averaged over each edge's carriers at 300 K", "program": "The DFT code and BoltzTraP2 26.3.1"}, "notes": ["A carrier's mass is the harmonic mean over directions.", "The distance to the next band is the least at one k-point, among the states within 0.1 eV of the edge.", "Coordinates of k are in the reciprocal axes of the conventional cell.", "The remaining notes are on the crystal's structure and ground state.", "In a crystal of molecules, the gap in r²SCAN+rVV10 was typically 35 to 45% narrower than by G₀W₀ in our tests."], "caution": "Some of these results are doubtful; see the notes after them.", "structure": {"cell": {"a": 4.992, "b": 8.16, "c": 9.66, "alpha": 102.98, "beta": 101.73, "gamma": 90.09}, "sites": [["C", "1a", 0, 0, 0], ["C", "1a", 0.0218, 0.0098, 0.1474], ["C", "1a", 0.0961, 0.4789, 0.9228], ["C", "1a", 0.1235, 0.4996, 0.0715], ["C", "1a", 0.2799, 0.3811, 0.8535], ["C", "1a", 0.3323, 0.4252, 0.1528], ["C", "1a", 0.3607, 0.452, 0.3137], ["C", "1a", 0.4893, 0.3055, 0.9315], ["C", "1a", 0.5138, 0.3281, 0.0806], ["C", "1a", 0.5967, 0.8133, 0.9467], ["C", "1a", 0.6213, 0.8253, 0.0941], ["C", "1a", 0.7885, 0.9007, 0.9004], ["C", "1a", 0.8343, 0.9222, 0.1967], ["C", "1a", 0.8579, 0.9304, 0.355], ["H", "1a", 0.0262, 0.0161, 0.4216], ["H", "1a", -0.0212, 0.5746, 0.1252], ["H", "1a", 0.1455, 0.069, 0.9626], ["H", "1a", 0.1873, 0.087, 0.2254], ["H", "1a", 0.1623, 0.4411, 0.3429], ["H", "1a", 0.3612, 0.7541, 0.6274], ["H", "1a", 0.3652, 0.9685, 0.6395], ["H", "1a", 0.4299, 0.7375, 0.869], ["H", "1a", 0.4944, 0.3621, 0.3575], ["H", "1a", 0.4484, 0.5784, 0.3698], ["H", "1a", 0.471, 0.7584, 0.1305], ["H", "1a", 0.6317, 0.2302, 0.8764], ["H", "1a", 0.6762, 0.268, 0.1412], ["H", "1a", 0.6691, 0.9716, 0.3902], ["H", "1a", 0.8301, 0.2562, 0.5998], ["H", "1a", 0.8547, 0.4668, 0.6052], ["H", "1a", 0.8921, 0.8061, 0.3788], ["H", "1a", 0.9325, 0.5376, 0.8618], ["O", "1a", 0.3773, 0.2046, 0.6106], ["O", "1a", 0.3874, 0.5128, 0.6482], ["O", "1a", 0.9052, 0.722, 0.6638], ["O", "1a", 0.9037, 0.0315, 0.6977], ["N", "1a", 0.4671, 0.86, 0.6252], ["N", "1a", 0.9424, 0.3533, 0.5855], ["S", "1a", 0.261, 0.3615, 0.6659], ["S", "1a", 0.7803, 0.8784, 0.7131]], "relaxed_in": "r²SCAN+rVV10", "starting_structure": "a measured one from the Crystallography Open Database"}, "values": {"electron_mass_mₑ": 2.7, "electron_masses_by_direction_mₑ": {"at 3° from a": 1.2, "at 6° from b": 4.7, "at 5° from the normal to the ab plane": 12}, "electron_density_of_states_mass_mₑ": 5.5, "effective_density_of_conduction_states_at_300_K_per_cm3": 3.2e+20, "conduction_bottom_at": "Γ", "distance_to_the_next_conduction_band_eV": 0.06, "hole_mass_mₑ": 6.4, "hole_masses_by_direction_mₑ": {"at 19° from c": 3.5, "at 22° from the normal to the bc plane": 7.0, "at 8° from the normal to the ac plane": 31}, "hole_density_of_states_mass_mₑ": 8.7, "effective_density_of_valence_states_at_300_K_per_cm3": 6.4e+20, "valence_top_at": "zone-boundary point k = (0, 0, 0.5)", "distance_to_the_next_valence_band_eV": 0.05}, "ground_state": {"method": "r²SCAN+rVV10", "program": "dft", "energy_above_hull_meV_per_atom": 191, "magnetic_order": "none"}, "notes_on_the_results": {"notes": ["HSE06 puts the conduction bottom near k = (0.44, 0, −0.52), so the electrons' masses may differ from these.", "HSE06 puts the valence top at zone-boundary point k = (0.5, 0, −0.5), so the holes' masses may differ from these.", "The remaining notes are on the crystal's structure and ground state.", "Its volume ends 8% smaller than in the measured structure from which it began. The calculation leaves out thermal and zero-point expansion."], "on_the_method": {"known_error": "We have no test on crystals of molecules or on bands as narrow as its holes', whose masses depend strongly on the functional, and whose real carriers often hop as small polarons."}}, "run_times": {"this_property": ["r²SCAN+rVV10 single point with band energies, 5 runs (40 atoms, 30 k-points): from 22 s (bands at 82 k-points) to 57 s (bands at 320 k-points) on 16 vCPUs (AMD EPYC), summing to 2.8 min.", "BoltzTraP2, band interpolation and Boltzmann transport (40 atoms, 8 bands, 616 irreducible k-points): 7 s on 4 vCPUs (Intel Xeon).", "Together these used 46 vCPU-minutes."]}}